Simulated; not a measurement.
{"series": "addition to dangling bonds, as the crystal changes (reaction: C₂H₂(g) → C₂H₂*; face: (001)-2×1; cover of the other sites: none; site: the two atoms of one dimer)", "what_changes": "the crystal", "about": "These values are gathered from the members' own records, and the series may have further members that aren't given here. A pair of members is compared in the methods that have both. The methods disagree on it if two put it in opposite orders, each by more than any stated margin, and it's otherwise too close to tell if one is within that margin. Signs are counted likewise. A percentage is null where the mean size is within the margin. Agreement between methods doesn't show that they're right.", "quantities": [{"quantity": "the barrier from the lowest earlier minimum on the surface to the saddle, in eV", "methods_and_checks": ["Plane-wave PAW DFT on slabs in the DFT code, with no zero-point terms. A learned potential proposed the structures, r²SCAN+rVV10 converged them, and any other method is a single point on those. This sort of step missed our check against measurements. Against the measured activation energy of acetylene's sticking on Si(001), with zero-point terms added and the lowest of our mechanisms, r²SCAN+rVV10 was 0.50 eV too low (311% of its size). On the same structures the error was 0.48 eV (302%) in HSE06-D3(BJ), 0.41 eV (255%) in rev-vdW-DF2, 0.01 eV (6%) in RPBE. An apparent activation energy of sticking is only a rough measure of the saddle's energy from the gas. RPBE has no dispersion term, so can put a state that dispersion binds, as it does a large adsorbed molecule, far too high. The methods' agreement is therefore also counted without it."], "members": [{"member": "Ge, at the two atoms of one dimer (bare Ge and bare Ge)", "r²SCAN+rVV10": 0.2, "HSE06-D3(BJ)": 0.3, "rev-vdW-DF2": 0.22, "RPBE": 0.21}, {"member": "Si, at the two atoms of one dimer (bare Si and bare Si)", "note": "Its own record lists a doubt.", "r²SCAN+rVV10": 0.05, "HSE06-D3(BJ)": 0.08, "rev-vdW-DF2": 0.04, "RPBE": 0.0}], "agreement": {"margin": 0.03, "all methods but RPBE": {"on_each_member's_sign": {"agree": 2, "disagree": 0}, "on_each_pair's_order": {"agree": 1, "disagree": 0}}, "all methods": {"on_each_member's_sign": {"agree": 1, "disagree": 0, "too_close_to_tell": 1}, "on_each_pair's_order": {"agree": 1, "disagree": 0}}, "HSE06-D3(BJ) against r²SCAN+rVV10": {"on_each_member's_sign": {"agree": 2, "disagree": 0}, "on_each_pair's_order": {"agree": 1, "disagree": 0}, "mean_difference": 0.065, "mean_absolute_difference_as_percent_of_the_mean_size": 52.0, "mean_absolute_difference_in_changes_between_members_as_percent_of_their_mean_size": 46.7}, "rev-vdW-DF2 against r²SCAN+rVV10": {"on_each_member's_sign": {"agree": 2, "disagree": 0}, "on_each_pair's_order": {"agree": 1, "disagree": 0}, "mean_difference": 0.005, "mean_absolute_difference_as_percent_of_the_mean_size": 12.0, "mean_absolute_difference_in_changes_between_members_as_percent_of_their_mean_size": 20.0}, "RPBE against r²SCAN+rVV10": {"on_each_member's_sign": {"agree": 1, "disagree": 0, "too_close_to_tell": 1}, "on_each_pair's_order": {"agree": 1, "disagree": 0}, "mean_difference": -0.02, "mean_absolute_difference_as_percent_of_the_mean_size": 24.0, "mean_absolute_difference_in_changes_between_members_as_percent_of_their_mean_size": 40.0}}}, {"quantity": "the largest rise on the whole way from the reactants to the products, any desorption included, in eV", "methods_and_checks": ["Plane-wave PAW DFT on slabs in the DFT code, with no zero-point terms. A learned potential proposed the structures, r²SCAN+rVV10 converged them, and any other method is a single point on those. This sort of step missed our check against measurements. Against the measured activation energy of acetylene's sticking on Si(001), with zero-point terms added and the lowest of our mechanisms, r²SCAN+rVV10 was 0.50 eV too low (311% of its size). On the same structures the error was 0.48 eV (302%) in HSE06-D3(BJ), 0.41 eV (255%) in rev-vdW-DF2, 0.01 eV (6%) in RPBE. An apparent activation energy of sticking is only a rough measure of the saddle's energy from the gas. RPBE has no dispersion term, so can put a state that dispersion binds, as it does a large adsorbed molecule, far too high. The methods' agreement is therefore also counted without it."], "members": [{"member": "Ge, at the two atoms of one dimer (bare Ge and bare Ge)", "r²SCAN+rVV10": 0.2, "HSE06-D3(BJ)": 0.3, "rev-vdW-DF2": 0.22, "RPBE": 0.21}, {"member": "Si, at the two atoms of one dimer (bare Si and bare Si)", "note": "Its own record lists a doubt.", "r²SCAN+rVV10": 0.05, "HSE06-D3(BJ)": 0.08, "rev-vdW-DF2": 0.04, "RPBE": 0.0}], "agreement": {"margin": 0.03, "all methods but RPBE": {"on_each_member's_sign": {"agree": 2, "disagree": 0}, "on_each_pair's_order": {"agree": 1, "disagree": 0}}, "all methods": {"on_each_member's_sign": {"agree": 1, "disagree": 0, "too_close_to_tell": 1}, "on_each_pair's_order": {"agree": 1, "disagree": 0}}, "HSE06-D3(BJ) against r²SCAN+rVV10": {"on_each_member's_sign": {"agree": 2, "disagree": 0}, "on_each_pair's_order": {"agree": 1, "disagree": 0}, "mean_difference": 0.065, "mean_absolute_difference_as_percent_of_the_mean_size": 52.0, "mean_absolute_difference_in_changes_between_members_as_percent_of_their_mean_size": 46.7}, "rev-vdW-DF2 against r²SCAN+rVV10": {"on_each_member's_sign": {"agree": 2, "disagree": 0}, "on_each_pair's_order": {"agree": 1, "disagree": 0}, "mean_difference": 0.005, "mean_absolute_difference_as_percent_of_the_mean_size": 12.0, "mean_absolute_difference_in_changes_between_members_as_percent_of_their_mean_size": 20.0}, "RPBE against r²SCAN+rVV10": {"on_each_member's_sign": {"agree": 1, "disagree": 0, "too_close_to_tell": 1}, "on_each_pair's_order": {"agree": 1, "disagree": 0}, "mean_difference": -0.02, "mean_absolute_difference_as_percent_of_the_mean_size": 24.0, "mean_absolute_difference_in_changes_between_members_as_percent_of_their_mean_size": 40.0}}}, {"quantity": "the saddle's energy from the gas, in eV", "methods_and_checks": ["Plane-wave PAW DFT on slabs in the DFT code, with no zero-point terms. A learned potential proposed the structures, r²SCAN+rVV10 converged them, and any other method is a single point on those. This sort of step missed our check against measurements. Against the measured activation energy of acetylene's sticking on Si(001), with zero-point terms added and the lowest of our mechanisms, r²SCAN+rVV10 was 0.50 eV too low (311% of its size). On the same structures the error was 0.48 eV (302%) in HSE06-D3(BJ), 0.41 eV (255%) in rev-vdW-DF2, 0.01 eV (6%) in RPBE. An apparent activation energy of sticking is only a rough measure of the saddle's energy from the gas. RPBE has no dispersion term, so can put a state that dispersion binds, as it does a large adsorbed molecule, far too high. The methods' agreement is therefore also counted without it."], "members": [{"member": "Ge, at the two atoms of one dimer (bare Ge and bare Ge)", "r²SCAN+rVV10": -0.33, "HSE06-D3(BJ)": -0.25, "rev-vdW-DF2": -0.19, "RPBE": 0.21}, {"member": "Si, at the two atoms of one dimer (bare Si and bare Si)", "note": "Its own record lists a doubt.", "r²SCAN+rVV10": -0.67, "HSE06-D3(BJ)": -0.66, "rev-vdW-DF2": -0.58, "RPBE": -0.17}], "agreement": {"margin": 0.03, "all methods but RPBE": {"on_each_member's_sign": {"agree": 2, "disagree": 0}, "on_each_pair's_order": {"agree": 1, "disagree": 0}}, "all methods": {"on_each_member's_sign": {"agree": 1, "disagree": 1}, "on_each_pair's_order": {"agree": 1, "disagree": 0}}, "HSE06-D3(BJ) against r²SCAN+rVV10": {"on_each_member's_sign": {"agree": 2, "disagree": 0}, "on_each_pair's_order": {"agree": 1, "disagree": 0}, "mean_difference": 0.045, "mean_absolute_difference_as_percent_of_the_mean_size": 9.0, "mean_absolute_difference_in_changes_between_members_as_percent_of_their_mean_size": 20.6}, "rev-vdW-DF2 against r²SCAN+rVV10": {"on_each_member's_sign": {"agree": 2, "disagree": 0}, "on_each_pair's_order": {"agree": 1, "disagree": 0}, "mean_difference": 0.115, "mean_absolute_difference_as_percent_of_the_mean_size": 23.0, "mean_absolute_difference_in_changes_between_members_as_percent_of_their_mean_size": 14.7}, "RPBE against r²SCAN+rVV10": {"on_each_member's_sign": {"agree": 1, "disagree": 1}, "on_each_pair's_order": {"agree": 1, "disagree": 0}, "mean_difference": 0.52, "mean_absolute_difference_as_percent_of_the_mean_size": 104.0, "mean_absolute_difference_in_changes_between_members_as_percent_of_their_mean_size": 11.8}}}, {"quantity": "the reaction energy, in eV", "methods_and_checks": ["Plane-wave PAW DFT on slabs in the DFT code, with no zero-point terms. A learned potential proposed the structures, r²SCAN+rVV10 converged them, and any other method is a single point on those. This sort of step missed our check against measurements. Against the measured activation energy of acetylene's sticking on Si(001), with zero-point terms added and the lowest of our mechanisms, r²SCAN+rVV10 was 0.50 eV too low (311% of its size). On the same structures the error was 0.48 eV (302%) in HSE06-D3(BJ), 0.41 eV (255%) in rev-vdW-DF2, 0.01 eV (6%) in RPBE. An apparent activation energy of sticking is only a rough measure of the saddle's energy from the gas. RPBE has no dispersion term, so can put a state that dispersion binds, as it does a large adsorbed molecule, far too high. The methods' agreement is therefore also counted without it."], "members": [{"member": "Ge, at the two atoms of one dimer (bare Ge and bare Ge)", "r²SCAN+rVV10": -2.03, "HSE06-D3(BJ)": -2.05, "rev-vdW-DF2": -1.64, "RPBE": -1.23}, {"member": "Si, at the two atoms of one dimer (bare Si and bare Si)", "note": "Its own record lists a doubt.", "r²SCAN+rVV10": -3.03, "HSE06-D3(BJ)": -3.06, "rev-vdW-DF2": -2.76, "RPBE": -2.34}], "agreement": {"margin": 0.03, "all methods but RPBE": {"on_each_member's_sign": {"agree": 2, "disagree": 0}, "on_each_pair's_order": {"agree": 1, "disagree": 0}}, "all methods": {"on_each_member's_sign": {"agree": 2, "disagree": 0}, "on_each_pair's_order": {"agree": 1, "disagree": 0}}, "HSE06-D3(BJ) against r²SCAN+rVV10": {"on_each_member's_sign": {"agree": 2, "disagree": 0}, "on_each_pair's_order": {"agree": 1, "disagree": 0}, "mean_difference": -0.025, "mean_absolute_difference_as_percent_of_the_mean_size": 1.0, "mean_absolute_difference_in_changes_between_members_as_percent_of_their_mean_size": 1.0}, "rev-vdW-DF2 against r²SCAN+rVV10": {"on_each_member's_sign": {"agree": 2, "disagree": 0}, "on_each_pair's_order": {"agree": 1, "disagree": 0}, "mean_difference": 0.33, "mean_absolute_difference_as_percent_of_the_mean_size": 13.0, "mean_absolute_difference_in_changes_between_members_as_percent_of_their_mean_size": 12.0}, "RPBE against r²SCAN+rVV10": {"on_each_member's_sign": {"agree": 2, "disagree": 0}, "on_each_pair's_order": {"agree": 1, "disagree": 0}, "mean_difference": 0.745, "mean_absolute_difference_as_percent_of_the_mean_size": 29.4, "mean_absolute_difference_in_changes_between_members_as_percent_of_their_mean_size": 11.0}}}]}